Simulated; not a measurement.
{"formula": "Zr4InC2Bi", "space_group": "P-6m2", "property": "optical response and colour of a metal", "method": {"name": "r²SCAN", "program": "dft", "known_error": "In our tests on 21 metals, its reflectance near 633 nm missed the measured one by 4 percentage points in the median, but by 19 to 28 in copper, TiN and AuAl₂, and in an earlier test by 38 in VN."}, "notes": ["The spectrum is that of independent particles, without local fields or spin–orbit coupling. The free electrons' damping isn't calculated, but taken as 0.1 eV. The transitions between bands are smeared by 0.1 eV, and their lifetimes, which would smooth peaks and dips, are left out.", "A reflectance is a flat surface's at normal incidence, and the colour is that of its mirror reflection in daylight. They and ε are means over polarisations. The film is free-standing and has that mean ε, and the sunlight is AM1.5G. The sphere is far smaller than the wavelength, and a value for a range is a mean over photon energy. The dip is the lowest clear local minimum from 390 to 750 nm, and its place is only rough.", "The lowest plasmon is taken as the first energy at which ε₁ rises through zero with an ε₂ under 2, or under 5 if that zero is sharp. The strongest peak of energy loss can lie far higher. Over 8 eV ε₁ often grazes zero, so the plasmon can be many eV wide, and another zero could have counted. Its energy hasn't been tested against measurement."], "values": {"unscreened_plasma_energy_of_free_electrons_eV": 4.17, "least_unscreened_plasma_energy_over_polarisations_eV": 1.88, "polarisation_of_plasmon_and_onset": "across c", "lowest_plasmon_eV": 16.03, "interband_onset_eV": null, "reflectance_percent": {"450 nm": 40, "550 nm": 55, "633 nm": 52, "650 nm": 52}, "permittivity_at_633_nm": {"ε1": 1.2, "ε2": 17}, "dip_in_reflectance": {"wavelength_nm": 440, "reflectance_percent": 40}, "interband_ε2": {"0.5 eV": 57, "0.75 eV": 41, "1 eV": 33, "1.25 eV": 24, "1.5 eV": 21, "2 eV": 18, "3 eV": 12, "5 eV": 11}, "colour_CIELAB": {"L*": 78, "a*": -6, "b*": 13, "C*": 14}, "sunlight_absorbed_by_an_opaque_piece_percent": 43, "daylight_through_a_10_nm_film_percent": 27, "width_of_hyperbolic_range_eV": 0.0, "absorption_of_a_small_sphere_in_water_um2_per_um3": {"400 to 700 nm": 17, "700 to 1350 nm": 5.5}, "mean_interband_ε2_from_800_to_2500_nm": 33}, "structure": {"cell": {"a": 3.411, "c": 14.766}, "sites": [["Zr", "2g", 0, 0, 0.3344], ["Zr", "2h", "1/3", "2/3", 0.169], ["In", "1a", 0, 0, 0], ["C", "2i", "2/3", "1/3", 0.2517], ["Bi", "1d", "1/3", "2/3", 0.5]], "relaxed_in": "r²SCAN", "starting_structure": "a calculated one from the Open Quantum Materials Database"}, "ground_state": {"method": "r²SCAN", "program": "dft", "energy_above_hull_meV_per_atom": 17, "magnetic_order": "none"}, "notes_on_the_results": {"notes": ["The free electrons' plasma energy is 4.17 eV (4.9 across c and 1.9 along c). The plasmon is given for light polarised across c, where the crystal conducts best. That polarisation's ε₁ first rises through zero at 2.68 eV, but with an ε₂ of 9.7 that is too damped to count as a plasmon. The lowest zero that is sharp, or has little loss, is the plasmon at 16.03 eV.", "For light polarised across c, the ε₂ of the transitions between bands is already over 1 at 0.3 eV, the lowest energy that is looked at, so no onset is given. A clear window, in which it stays under 1 just above the plasmon, is looked for only where the plasmon lies under 5 eV.", "At 633 nm, by axis, ε is −3.6 + 18i across c and 11 + 16i along c. Depending on the polarisation, it reflects 56% across c and 44% along c, a contrast of 12 points.", "The absorption of a small sphere of it in water has no strong, clear peak between 0.5 and 5 eV, but rises to 47 μm² per μm³ by 5 eV. The sphere's plasmon needs ε₁ near −3.5 and a small ε₂.", "From 0.45 eV to 2.68 eV, ε₁ is negative for one polarisation and positive for another, and that is the widest of several such stretches. But to count as hyperbolic it has to be larger in size than ε₂ in both, and no such range is 0.05 eV wide. Within that stretch it comes nearest at 1.36 eV, where ε is −10 + 22i across c and 8.4 + 20i along c."]}, "run_times": {"this_property": ["r²SCAN single point with independent-particle optics (8 atoms, 507 k-points, 108 bands, k·p interpolation between the k-points): 68 s on 4 vCPUs (AMD EPYC)."]}}